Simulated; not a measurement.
{"formula": "Ni2FeTi3(PO4)6", "space_group": "R3", "property": "magnetic ground state among collinear orders", "method": {"name": "r²SCAN+U (U = 2.4 eV on Ni, 2.5 eV on Fe and 1.4 eV on Ti)", "program": "dft", "known_error": "On oxides and halides with a U in our tests, it told rightly whether a magnet has a net moment or is an antiferromagnet in 158 of 184, missed measured ordered moments by 0.3 μB on average, and gave an order to 10 of 11 that really have none. Its competing phases and elements may have used any of our builds. Put on one zero, their energies agreed within 0.13 meV per atom in nine of ten, but about one magnetic run in fifty ended in another state."}, "notes": ["The moments are spins alone, and a site's is that within a sphere whose radius is about 0.4 of its atom's shortest bond.", "A label such as Ni1 counts that element's sites, in the structure's order.", "In our tests on oxides, the gap in r²SCAN with a U missed measured ones by 0.5 eV on average, and was about as often too wide as too narrow."], "caution": "Some of these results are doubtful; see the notes after them.", "structure": {"cell": {"a": 8.585, "c": 20.323}, "sites": [["Ni", "3a", 0, 0, 0.0002], ["Ni", "3a", 0, 0, 0.4978], ["Fe", "3a", 0, 0, 0.1402], ["Ti", "3a", 0, 0, 0.3507], ["Ti", "3a", 0, 0, 0.642], ["Ti", "3a", 0, 0, 0.8547], ["P", "9b", 0.0352, 0.3672, 0.9115], ["P", "9b", 0.0406, 0.6712, 0.4137], ["O", "9b", 0.0008, 0.8093, 0.8089], ["O", "9b", 0.0058, 0.1925, 0.3054], ["O", "9b", 0.0172, 0.1798, 0.9233], ["O", "9b", 0.0184, 0.8384, 0.4222], ["O", "9b", 0.1244, 0.4539, 0.8486], ["O", "9b", 0.1636, 0.6978, 0.3549], ["O", "9b", 0.1629, 0.6912, 0.7342], ["O", "9b", 0.1631, 0.4925, 0.2418]], "relaxed_in": "r²SCAN+U (U = 2.4 eV on Ni, 2.5 eV on Fe and 1.4 eV on Ti)", "starting_structure": "a calculated one from the Materials Project"}, "values": {"magnetic_order": "ferrimagnetic", "kind_of_order_is_decided_in_this_method": false, "net_moment_μB_per_formula_unit": 0.0, "site_moments_μB": {"Ni1": 1.77, "Ni2": 1.76, "Fe": -3.47, "Ti1": 0.04}, "list_of_orders": [{"order": "spins opposed in none of the Fe–Ni1 pairs at 2.85 Å, all of the Fe–Ni2 pairs at 4.98 Å and none of the Ni1–Ni2 pairs at 6.03 Å", "energy_meV_per_magnetic_atom": -2.0}, {"order": "spins opposed in none of the Fe–Ni1 pairs at 2.85 Å, none of the Fe–Ni2 pairs at 4.98 Å and all of the Ni1–Ni2 pairs at 6.03 Å", "energy_meV_per_magnetic_atom": -2.0}, {"order": "the ground state's order (spins opposed in all of the Fe–Ni1 pairs at 2.85 Å, all of the Fe–Ni2 pairs at 4.98 Å and none of the Ni1–Ni2 pairs at 6.03 Å)", "energy_meV_per_magnetic_atom": -1.8}, {"order": "parallel spins", "energy_meV_per_magnetic_atom": 0}]}, "ground_state": {"method": "r²SCAN+U", "program": "dft", "energy_above_hull_meV_per_atom": 29}, "notes_on_the_results": {"notes": ["By their coarse meshes of k-points, the list's energies can be several meV off.", "The magnetic order is undecided, since the lowest states are too close to rank with confidence. One of them has a net moment of 4.0 μB per formula unit, and the values are for another. Spins are opposed in all of the Fe–Ni1 pairs at 2.85 Å.", "No state is clearly lower than this one, of those found from 17 collinear starts. The list's distances and energies, per Ni or Fe atom, are from rougher runs with fewer k-points, on the structure relaxed from parallel spins. With the full k-points, and relaxed only where that promised a gain, this state lies 1.8 meV per Ni or Fe atom below parallel spins. Relaxing this order promised next to no gain, so its structure is the one to which the parallel start relaxed. The list leaves out further states, from −1.4 up.", "The electrons with a U may settle in several states, and this is the lowest that a search found in this cell."]}}